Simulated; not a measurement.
{"formula": "Tl2PbIn2Cl6", "space_group": "C2/m", "property": "effective masses", "method": {"name": "r²SCAN+rVV10 without spin–orbit coupling or phonons, as the bare bands' conductivity masses, averaged over each edge's carriers at 300 K", "program": "The DFT code and BoltzTraP2 26.3.1", "known_error": "Without spin–orbit coupling, masses in compounds of Tl, Pb, Bi, Po or At can be far off, and in our tests on two lead chalcogenides were about four times the measured ones or more."}, "notes": ["A carrier's mass is the harmonic mean over directions.", "The distance to the next band is the least at one k-point, among the states within 0.1 eV of the edge.", "Spin–orbit coupling on its heavy atoms can change the masses markedly.", "Coordinates of k are in the reciprocal axes of the conventional cell.", "The remaining notes are on the crystal's structure and ground state.", "Without spin–orbit coupling, the gap in r²SCAN+rVV10 of a halide of Tl or Pb is typically about 10% too narrow.", "With spin–orbit coupling a gap in r²SCAN+rVV10 is usually too narrow, so it needn't be nearer the real one than the gap without."], "caution": "Some of these results are doubtful; see the notes after them.", "values": {"electron_mass_mₑ": 0.48, "electron_masses_by_direction_mₑ": {"at 16° from a": 0.38, "along b": 0.51, "at 16° from the normal to the ab plane": 0.57}, "electron_density_of_states_mass_mₑ": 0.56, "effective_density_of_conduction_states_at_300_K_per_cm3": 1e+19, "conduction_bottom_at": "Γ", "distance_to_the_next_conduction_band_eV": 0.73, "hole_mass_mₑ": 1.3, "hole_masses_by_direction_mₑ": {"along b": 0.86, "at 19° from a": 0.99, "at 19° from the normal to the ab plane": 9.5}, "hole_density_of_states_mass_mₑ": 2.8, "effective_density_of_valence_states_at_300_K_per_cm3": 1.1e+20, "valence_top_at": "near k = (0.11, 0, 0.22)", "distance_to_the_next_valence_band_eV": 0.71}, "structure": {"cell": {"a": 8.103, "b": 12.028, "c": 7.674, "beta": 103.71}, "sites": [["Tl", "4g", 0, 0.195, 0], ["Pb", "2c", 0, 0, 0.5], ["In", "4h", 0, 0.3593, 0.5], ["Cl", "4i", 0.1858, 0, 0.2193], ["Cl", "8j", 0.2093, 0.1735, 0.7001]], "relaxed_in": "r²SCAN+rVV10", "starting_structure": "a calculated one from the Alexandria database"}, "ground_state": {"method": "r²SCAN+rVV10", "program": "dft", "energy_above_hull_meV_per_atom": 81, "magnetic_order": "none"}, "notes_on_the_results": {"notes": ["The valence band comes within 0.02 eV of its top at Γ too.", "With spin–orbit coupling the conduction bottom is at the zone-boundary point k = (0, 1, 0), so the electrons' masses may differ from these."]}, "run_times": {"this_property": ["r²SCAN+rVV10 single point with band energies, 6 runs (11 atoms, 24 k-points): from 8 s (bands at 48 k-points) to 29 s (bands at 320 k-points) on 16 vCPUs (Intel Xeon), summing to 1.9 min.", "r²SCAN+rVV10 single point with band energies (11 atoms, 24 k-points, bands at 1 k-point): 12 s on 4 vCPUs (Intel Xeon).", "BoltzTraP2, band interpolation and Boltzmann transport (11 atoms, 2 bands, 592 irreducible k-points): 22 s on 4 vCPUs (AMD EPYC).", "Together these used 33 vCPU-minutes."]}}